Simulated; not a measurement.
{"formula": "NiAgSb4", "space_group": "P2_1/c", "property": "relaxed structure and formation energy", "method": {"name": "r²SCAN", "program": "dft", "known_error": "On compounds other than oxides and halides in our tests, it missed measured formation enthalpies by 0.06 eV per atom and volumes by 1.6% on average. Its competing phases and elements may have used any of our builds. Put on one zero, their energies agreed within 0.13 meV per atom in nine of ten, but about one magnetic run in fifty ended in another state."}, "notes": ["A learned potential took the relaxation's first steps, and DFT finished it. No distortion of lower symmetry was looked for, except any that an order of spins or orbitals brings, so the crystal may be unstable against one.", "The values with spin–orbit coupling rest on a further run, with no atom moved. All the others leave it out.", "The hull is built from a list of measured and predicted phases of these elements, in the same method. Most of those were relaxed by a learned potential and then loosely by DFT, which in a few left the potential's cell as it was.", "In our tests the cohesive energies of 22 transition metals missed by 0.4 eV per atom on average, and a compound carries its elements' errors in proportion.", "The states at the Fermi level are averaged over about 0.1 eV.", "A label such as Sb1 counts that element's sites, in the structure's order.", "The formation energy is relative to ferromagnetic fcc Ni, fcc Ag and rhombohedral Sb.", "Our list of phases has no other structure of this formula, so none was compared."], "values": {"formation_energy_eV_per_atom": 0.003, "energy_above_hull_meV_per_atom": 100, "cohesive_energy_eV_per_atom": 2.95, "band_gap_eV": 0.0, "states_at_fermi_level_per_eV_per_atom": 0.53, "unenhanced_sommerfeld_coefficient_mJ_per_K2_per_mol_of_atoms": 1.25, "density_g_per_cm3": 7.85, "volume_Å3_per_atom": 23.04, "magnetic_order": "none", "formation_energy_with_spin_orbit_eV_per_atom": 0.004, "band_gap_with_spin_orbit_eV": 0.0, "states_at_fermi_level_with_spin_orbit_per_eV_per_atom": 0.53, "dimensions_of_bonding": 3, "is_polar": false, "nearest_neighbours_Å": {"Ni–Sb": 2.54, "Ag–Sb": 2.77}, "neighbours": {"Ni": "6 Sb (2 at 2.54, 2 at 2.61 and 2 at 2.62 Å) [octahedron, angles 84 to 96°]", "Ag": "6 Sb (2 at 2.77, 2 at 2.78 and 2 at 2.87 Å) [octahedron, angles 83 to 97°]", "Sb1": "2 Ni at 2.61 and 2.62 Å, 1 Ag at 2.87 Å and 1 Sb at 2.91 Å", "Sb2": "1 Ni at 2.54 Å, 2 Ag at 2.77 and 2.78 Å and 1 Sb at 2.87 Å"}, "lowest_mixture_of_other_formulas": [{"formula": "NiSb2", "space_group": "Pnnm", "share_of_atoms": 0.5, "formation_energy_eV_per_atom": -0.193, "structure_is_from": "the Materials Project"}, {"formula": "Sb", "share_of_atoms": 0.333}, {"formula": "Ag", "share_of_atoms": 0.167}], "energy_above_that_mixture_meV_per_atom": 100}, "structure": {"cell": {"a": 6.552, "b": 6.498, "c": 6.496, "beta": 90.5}, "sites": [["Ni", "2a", 0, 0, 0], ["Ag", "2d", 0.5, 0, 0.5], ["Sb", "4e", 0.1086, 0.1377, 0.639], ["Sb", "4e", 0.3533, 0.6165, 0.6137]], "relaxed_in": "r²SCAN", "before_relaxation": {"source": "a calculated one from the Alexandria database", "space_group": "P2_1/c", "cell": {"a": 6.615, "b": 6.544, "c": 6.516, "beta": 90.79}, "sites": [["Ni", "2a", 0, 0, 0], ["Ag", "2d", 0.5, 0, 0.5], ["Sb", "4e", 0.1105, 0.1383, 0.6401], ["Sb", "4e", 0.3508, 0.6186, 0.6116]]}}, "notes_on_the_results": {"notes": ["No lower state came from starting with parallel or opposed spins."]}, "run_times": {"relaxation_and_ground_state": ["The learned potential PET-OMat, first guess at the structure, which DFT may not use (12 atoms): 10 s on 4 vCPUs (AMD EPYC).", "r²SCAN single point, 2 runs (12 atoms): 12 s (128 k-points, light settings) and 38 s (36 k-points, spin-polarised) on 4 vCPUs.", "r²SCAN single point, 9 runs: from 9 s (12 atoms, 128 k-points, spin-polarised, light settings) to 29 s (24 atoms, 64 k-points, spin-polarised, light settings) on 16 vCPUs, summing to 3.0 min.", "r²SCAN relaxation, 2 runs (12 atoms, 5 steps): 36 s (128 k-points) and 36 s (320 k-points) on 16 vCPUs (Intel Xeon).", "r²SCAN single point with band energies (12 atoms, 168 k-points, bands at 236 k-points): 19 s on 16 vCPUs (AMD EPYC).", "r²SCAN single point with density of states (12 atoms, 90 k-points, 720-point k-mesh for the density of states): 7 s on 16 vCPUs (AMD EPYC).", "r²SCAN+SOC single point with density of states (12 atoms, 90 k-points, 720-point k-mesh for the density of states): 63 s on 16 vCPUs (AMD EPYC).", "Together these used 95 vCPU-minutes."]}}